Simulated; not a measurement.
{"material": "amorphous Ge₁₉Se₇₃S₈", "family": "infrared chalcogenide glasses", "design": {"base": "Se", "second": "Ge", "second_percent": 19, "third": "S", "third_percent": 8, "fourth": null, "fourth_percent": 0}, "nominal_atomic_percent": {"Ge": 19.0, "S": 8.0, "Se": 73.0}, "method": "One cell of this glass, which learned potentials quenched from the melt and DFT then relaxed. One cell's values scatter about the glass's. The melts were cooled under a load, which was chosen to bring six trial glasses near their measured densities. So fast a quench leaves more disorder than a real glass has, and the composition may really crystallise or unmix. VASP then calculated the cells in r²SCAN+rVV10 at one k-point, without spin. A cell counts as relaxed if no force is over 0.15 eV/Å. A learned potential proposes how the ions follow a strain or a field, and directions in which it slides are pinned. That can leave one cell's modulus a fifth too high. The moduli are Voigt's averages, an upper bound. Neighbours are counted within 0.4 Å of the sum of their covalent radii but not across four-membered rings, and their means are over the atoms. The mean bond length averages each kind of bond's median. The formation energy is from the elements' crystals and molecules, whose runs had their own cutoff and k-meshes, with no correction. The electrons' responses are plain r²SCAN's. The spectrum is of independent electrons on a finer mesh, with the empty bands raised by HSE06's shift. Tauc's line is fitted where α is 100,000 to 400,000 per cm. The index is at 1550 nm, from that spectrum alone. The index leaves out the defects' absorption, below the Tauc gap or under 0.25 eV in r²SCAN. A nearly gapless cell's index can be a fifth from the others'.", "check_against_measurements": {"summary": "Against measurements on chalcogenide films and glasses, this method's mean error, and its root-mean-square error in a change, were: density 3% low and 4% (32 cases, and 1 with no value); Young's modulus 14% low and 20% (32 cases); index 7% high and 11% (18 cases); dielectric constant κ 4% high and 24% (8 cases, and 2 with no value); Tauc gap 22% low and 29% (27 cases). Over amorphous materials of all sorts, they were 1% high and 2% for 50 bond lengths, and 1% high and 13% for 53 coordination numbers. Between like materials the Tauc gap did no better than predicting no change. There were too few cases to judge dielectric constant κ. No formation energy or thermal conductivity was compared.", "properties": {"density": {"bar": "met", "least_change_taken_as_resolved": "10%"}, "Young's modulus": {"bar": "missed, with an error in a change of 20%, against a bar of 13% and 44% for predicting no change", "least_change_taken_as_resolved": "22%"}, "refractive index": {"bar": "missed, with an error in a change of 11%, against a bar of 3.5% and 22% for predicting no change", "least_change_taken_as_resolved": "13%"}, "mean bond length": {"bar": "missed, with an error in a change of 2.7% among films, against a bar of 2% and 22% for predicting no change", "least_change_taken_as_resolved": "4%"}, "mean coordination number": {"bar": "missed, with an error in a change of 13% (15% among films), against a bar of 10% and 69% for predicting no change", "least_change_taken_as_resolved": "17%"}}, "failed": {"Tauc gap, between like materials": "an error in a change of 29%, against a bar of 9% and 24% for predicting no change"}}, "atoms_in_the_cell": {"Ge": 19, "S": 8, "Se": 73}, "density_g_per_cm3": 4.045, "youngs_modulus_gpa": 13.382, "mean_coordination": 2.38, "mean_bond_length_angstrom": 2.351, "formation_energy_ev_per_atom": -0.086, "bulk_modulus_gpa": 10.233, "shear_modulus_gpa": 5.219, "failures": [], "structure_from_the_learned_potential": {"cubic_cell_side_angstrom": 14.54, "positions_angstrom": {"Ge": [[9.464, 14.19, 8.721], [9.167, 6.972, 6.792], [3.442, 14.064, 8.512], [11.306, 7.77, 4.876], [6.476, 6.878, 8.032], [3.166, 7.975, 8.023], [9.483, 9.14, 13.187], [13.058, 10.647, 6.298], [6.447, 12.551, 8.257], [12.534, 12.579, 9.526], [3.665, 8.738, 1.022], [8.49, 2.052, 10.342], [13.249, 2.546, 4.473], [12.343, 13.275, 3.711], [2.088, 11.624, 2.347], [4.155, 12.405, 5.462], [0.716, 0.338, 10.703], [10.314, 2.965, 13.399], [12.888, 1.523, 13.217]], "S": [[7.504, 6.185, 13.102], [12.903, 12.09, 1.861], [3.694, 7.428, 13.723], [11.642, 14.226, 8.321], [7.934, 5.246, 7.521], [8.605, 12.4, 7.738], [10.817, 0.797, 13.664], [1.787, 8.034, 2.183]], "Se": [[0.22, 6.598, 9.618], [8.722, 1.78, 7.972], [10.03, 9.698, 10.948], [13.267, 1.608, 10.866], [4.455, 8.582, 9.956], [11.044, 7.452, 13.928], [12.237, 10.44, 8.554], [12.485, 3.761, 13.999], [3.173, 10.927, 0.317], [5.456, 14.107, 4.392], [10.153, 3.565, 11.079], [12.707, 5.337, 2.279], [1.757, 0.337, 12.843], [2.311, 13.449, 6.535], [3.234, 3.958, 12.294], [6.413, 3.002, 10.973], [11.793, 12.505, 11.828], [1.097, 4.775, 13.02], [4.775, 7.229, 6.401], [7.617, 3.569, 3.952], [2.497, 6.962, 3.934], [11.501, 7.058, 7.142], [2.351, 13.992, 2.305], [14.407, 10.641, 2.508], [5.606, 8.157, 2.299], [3.721, 3.302, 3.936], [8.073, 5.464, 0.657], [4.643, 3.995, 14.124], [8.807, 14.316, 10.984], [9.418, 11.083, 14.527], [3.592, 5.207, 2.65], [5.667, 3.449, 5.275], [14.487, 4.061, 3.095], [4.686, 13.66, 2.231], [11.654, 6.671, 11.769], [11.695, 3.247, 7.56], [0.136, 4.616, 10.917], [13.983, 3.762, 7.555], [13.738, 11.633, 12.776], [5.974, 0.529, 13.728], [7.227, 8.306, 13.346], [0.055, 8.16, 13.498], [13.761, 9.446, 11.788], [3.348, 10.645, 4.11], [8.259, 3.247, 0.07], [0.229, 8.973, 6.078], [8.011, 8.692, 7.943], [8.367, 1.553, 3.116], [9.636, 0.645, 4.955], [9.859, 7.396, 10.446], [9.966, 13.073, 4.069], [6.689, 10.227, 2.671], [4.608, 1.884, 0.634], [5.86, 12.057, 10.509], [2.34, 1.46, 9.36], [9.089, 7.065, 4.418], [3.549, 12.173, 10.071], [2.223, 8.346, 12.412], [5.633, 0.217, 7.928], [0.106, 1.893, 6.282], [13.003, 0.84, 2.856], [5.226, 1.08, 11.626], [8.91, 9.95, 2.017], [1.919, 5.991, 8.093], [5.471, 10.968, 6.812], [1.805, 9.88, 7.629], [12.929, 7.479, 3.182], [5.488, 6.481, 10.136], [11.258, 10.14, 4.854], [14.436, 0.044, 14.241], [11.332, 3.77, 5.3], [0.339, 12.878, 9.463], [13.72, 12.826, 5.608]]}}, "structure_relaxed_by_dft": {"cubic_cell_side_angstrom": 14.484, "positions_angstrom": {"Ge": [[9.496, 14.108, 8.713], [9.18, 6.893, 6.753], [3.462, 14.005, 8.469], [11.339, 7.731, 4.862], [6.45, 6.817, 7.982], [3.153, 7.932, 7.981], [9.4, 9.007, 13.127], [13.027, 10.596, 6.294], [6.481, 12.469, 8.215], [12.547, 12.484, 9.56], [3.633, 8.692, 0.951], [8.516, 2.05, 10.317], [13.165, 2.531, 4.487], [12.269, 13.196, 3.684], [2.091, 11.574, 2.314], [4.155, 12.33, 5.447], [0.736, 0.413, 10.62], [10.292, 3.146, 13.365], [12.852, 1.631, 13.124]], "S": [[7.129, 6.253, 13.092], [12.891, 12.06, 1.818], [3.607, 7.409, 13.573], [11.668, 14.082, 8.258], [7.925, 5.18, 7.487], [8.652, 12.31, 7.729], [10.773, 0.946, 13.622], [1.794, 7.914, 2.127]], "Se": [[0.172, 6.623, 9.545], [8.747, 1.746, 7.945], [9.934, 9.553, 10.867], [13.187, 1.628, 10.757], [4.426, 8.558, 9.912], [10.681, 7.079, 13.807], [12.354, 10.326, 8.592], [12.505, 3.884, 13.893], [3.182, 10.909, 0.282], [5.375, 14.106, 4.393], [10.129, 3.64, 10.996], [12.741, 5.364, 2.246], [1.789, 0.543, 12.742], [2.295, 13.33, 6.534], [3.225, 4.079, 12.076], [6.429, 2.962, 10.958], [11.805, 12.525, 11.874], [1.1, 4.788, 12.906], [4.742, 7.171, 6.34], [7.618, 3.584, 4.049], [2.499, 6.913, 3.931], [11.52, 6.987, 7.118], [2.325, 13.939, 2.251], [14.364, 10.586, 2.461], [5.572, 8.094, 2.255], [3.718, 3.222, 4.015], [7.727, 5.521, 0.684], [4.579, 4.085, 13.963], [8.813, 14.249, 10.967], [9.531, 10.931, 0.029], [3.594, 5.118, 2.715], [5.67, 3.357, 5.345], [14.446, 4.056, 3.167], [4.676, 13.606, 2.219], [11.636, 6.606, 11.68], [11.688, 3.204, 7.598], [0.053, 4.638, 10.831], [13.968, 3.744, 7.519], [13.716, 11.642, 12.848], [5.902, 0.598, 13.738], [7.082, 8.399, 13.309], [0.037, 8.131, 13.628], [13.3, 9.365, 12.136], [3.361, 10.581, 4.075], [8.204, 3.35, 0.073], [0.265, 8.933, 5.978], [7.982, 8.637, 7.837], [8.477, 1.65, 3.109], [9.549, 0.558, 4.975], [9.829, 7.262, 10.325], [9.885, 12.969, 4.015], [6.689, 10.147, 2.618], [4.457, 2.019, 0.564], [5.88, 11.999, 10.465], [2.4, 1.502, 9.284], [9.148, 6.975, 4.363], [3.568, 12.107, 10.007], [2.073, 8.313, 12.312], [5.657, 0.194, 7.854], [0.114, 1.843, 6.262], [12.873, 0.851, 2.843], [5.254, 1.023, 11.573], [8.911, 9.783, 2.019], [1.89, 5.965, 8.058], [5.51, 10.89, 6.763], [1.847, 9.859, 7.519], [12.991, 7.485, 3.208], [5.461, 6.456, 10.097], [11.158, 10.104, 4.93], [14.439, 0.207, 14.164], [11.234, 3.694, 5.334], [0.408, 12.813, 9.517], [13.667, 12.778, 5.564]]}}, "run_times": ["melt and quench on a learned NEP in LAMMPS, and an anneal on PET-MAD-S 1.6, 6 runs (100 atoms): 1,259 to 1,589 s each on 4 vCPUs (AMD EPYC).", "r²SCAN+rVV10 relaxation in VASP, 6 runs (100 atoms): 489 to 1,781 s each on 16 vCPUs (AMD EPYC, Intel Xeon).", "r²SCAN response to a field in VASP, 4 runs (100 atoms): 2,040 to 5,217 s each on 16 vCPUs (AMD EPYC).", "r²SCAN+rVV10 force constants in VASP, 4 runs (100 atoms): 863 to 1,242 s each on 16 vCPUs (AMD EPYC, Intel Xeon).", "r²SCAN+rVV10 elastic constants in VASP, 6 runs (100 atoms): 1,107 to 1,756 s each on 16 vCPUs (AMD EPYC, Intel Xeon).", "HSE06 levels in VASP, 4 runs (100 atoms): 156 to 279 s each on 16 vCPUs (AMD EPYC).", "r²SCAN optical spectrum in VASP, 4 runs (100 atoms): 756 to 1,008 s each on 16 vCPUs (AMD EPYC)."]}